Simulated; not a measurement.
{"formula": "SrCuSn3", "space_group": "Cmcm", "property": "relaxed structure and formation energy", "method": {"name": "r²SCAN", "program": "dft", "known_error": "On alloys and other crystals with few anions or none in our tests, it missed measured formation enthalpies by 0.05 eV per atom and volumes by 1.5% on average. Its competing phases and elements may have used any of our builds. Put on one zero, their energies agreed within 0.13 meV per atom in nine of ten, but about one magnetic run in fifty ended in another state."}, "notes": ["A learned potential took the relaxation's first steps, and DFT finished it. No distortion of lower symmetry was looked for, except any that an order of spins or orbitals brings, so the crystal may be unstable against one.", "The values with spin–orbit coupling rest on a further run, with no atom moved. All the others leave it out.", "The hull is built from a list of measured and predicted phases of these elements, in the same method. Most of those were relaxed by a learned potential and then loosely by DFT, which in a few left the potential's cell as it was.", "In our tests the cohesive energies of 22 transition metals missed by 0.4 eV per atom on average, and a compound carries its elements' errors in proportion.", "The states at the Fermi level are averaged over about 0.1 eV.", "A label such as Sn1 counts that element's sites, in the structure's order.", "The formation energy is relative to fcc Sr (ferromagnetic in r²SCAN, unlike the real metal; the moments lower that metal by about 8 meV per Sr atom), fcc Cu and grey Sn.", "Our list of phases has no other structure of this formula, so none was compared.", "r²SCAN puts grey tin, the reference for Sn, about 0.1 eV per atom too far below white tin, the metal (against the real difference in Mehl et al., arXiv:2010.07168). So a metal's formation energy can be about 0.1 eV too high for each Sn atom, as our fit to measured intermetallics also finds, with a wide scatter. That changes its energy above the hull only where elemental Sn is a competing phase."], "values": {"formation_energy_eV_per_atom": -0.365, "energy_above_hull_meV_per_atom": 8, "cohesive_energy_eV_per_atom": 3.46, "band_gap_eV": 0.0, "states_at_fermi_level_per_eV_per_atom": 0.33, "unenhanced_sommerfeld_coefficient_mJ_per_K2_per_mol_of_atoms": 0.77, "density_g_per_cm3": 6.46, "volume_Å3_per_atom": 26.1, "magnetic_order": "none", "formation_energy_with_spin_orbit_eV_per_atom": -0.364, "band_gap_with_spin_orbit_eV": 0.0, "states_at_fermi_level_with_spin_orbit_per_eV_per_atom": 0.32, "dimensions_of_bonding": 3, "is_polar": false, "nearest_neighbours_Å": {"Cu–Sn": 2.55, "Sr–Sn": 3.47}, "neighbours": {"Sr": "10 Sn (4 at 3.47, 4 at 3.54 and 2 at 3.66 Å) and 4 Cu at 3.55 Å", "Cu": "5 Sn (1 at 2.55, 2 at 2.63 and 2 at 2.67 Å) and 4 Sr at 3.55 Å", "Sn1": "1 Cu at 2.55 Å, 2 Sn at 2.84 Å and 6 Sr (4 at 3.47 and 2 at 3.66 Å)", "Sn2": "2 Cu at 2.63 Å, 5 Sn (1 at 2.86 and 4 at 3.27 Å) and 2 Sr at 3.54 Å", "Sn3": "2 Cu at 2.67 Å, 5 Sn (1 at 2.86 and 4 at 3.27 Å) and 2 Sr at 3.54 Å"}, "lowest_mixture_of_other_formulas": [{"formula": "SrCuSn2", "space_group": "Cmcm", "share_of_atoms": 0.8, "formation_energy_eV_per_atom": -0.466, "structure_is_from": "the Materials Project"}, {"formula": "Sn", "share_of_atoms": 0.2}], "energy_above_that_mixture_meV_per_atom": 8}, "structure": {"cell": {"a": 4.658, "b": 24.393, "c": 4.594}, "sites": [["Sr", "4c", 0, 0.0816, 0.25], ["Cu", "4c", 0, 0.3613, 0.25], ["Sn", "4c", 0, 0.4659, 0.25], ["Sn", "4c", 0, 0.6908, 0.25], ["Sn", "4c", 0, 0.8079, 0.25]], "relaxed_in": "r²SCAN", "before_relaxation": {"source": "a calculated one from the Alexandria database", "space_group": "Cmcm", "cell": {"a": 4.671, "b": 24.677, "c": 4.65}, "sites": [["Sr", "4c", 0, 0.0817, 0.25], ["Cu", "4c", 0, 0.362, 0.25], ["Sn", "4c", 0, 0.4662, 0.25], ["Sn", "4c", 0, 0.6908, 0.25], ["Sn", "4c", 0, 0.808, 0.25]]}}, "notes_on_the_results": {"notes": ["The relaxed crystal is itself among the listed phases, one from Alexandria.", "No moments survive from a start with parallel spins."]}, "run_times": {"relaxation_and_ground_state": ["The learned potential PET-MAD, first guess at the structure, which DFT may not use (10 atoms): 15 s on 4 vCPUs (AMD EPYC).", "r²SCAN single point, 4 runs (10 atoms): from 7 s (128 k-points, light settings) to 19 s (336 k-points) on 4 vCPUs (AMD EPYC), summing to 53 s.", "r²SCAN relaxation, 2 runs (10 atoms): 10 s (144 k-points, 4 steps) and 19 s (336 k-points, 5 steps) on 16 vCPUs (AMD EPYC).", "r²SCAN single point with band energies (10 atoms, 243 k-points, bands at 152 k-points): 12 s on 16 vCPUs (AMD EPYC).", "r²SCAN single point with density of states (10 atoms, 100 k-points, 800-point k-mesh for the density of states): 12 s on 16 vCPUs (AMD EPYC).", "r²SCAN+SOC single point with density of states (10 atoms, 100 k-points, 800-point k-mesh for the density of states): 42 s on 16 vCPUs (AMD EPYC).", "Together these used 30 vCPU-minutes."]}}